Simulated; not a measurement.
{"formula": "Ca2RhP", "space_group": "R3m", "property": "electric field gradients and quadrupole couplings", "method": {"name": "r²SCAN+rVV10", "program": "dft", "known_error": "In our tests on 74 crystals, 83 quadrupole couplings of various elements lay typically 10% from the measured ones, and within 25% four times in five, though small ones can be far off."}, "notes": ["The gradients are for atoms at rest. Vzz is the tensor's principal value of largest size. A coupling is the size of eQVzz/h, for the isotope's tabulated quadrupole moment Q (Stone, IAEA, INDC(NDS)-0833, 2021). A site's number counts its element's sites in the structure's order."], "caution": "Some of these results are doubtful; see the notes after them.", "values": {"sites": {"Ca1": {"Vzz_1e21_V_per_m2": -0.12, "asymmetry": 0.0, "Vzz_axis": "along c", "isotope": "43Ca", "quadrupole_coupling_size_MHz": 0.12, "highest_NQR_line_MHz": 0.026}, "Ca2": {"Vzz_1e21_V_per_m2": -0.09, "asymmetry": 0.0, "Vzz_axis": "along c", "isotope": "43Ca", "quadrupole_coupling_size_MHz": 0.085, "highest_NQR_line_MHz": 0.018}, "Rh": {"Vzz_1e21_V_per_m2": 9.64, "asymmetry": 0.0}, "P": {"Vzz_1e21_V_per_m2": 1.58, "asymmetry": 0.0}}}, "structure": {"cell": {"a": 4.04, "c": 22.434}, "sites": [["Ca", "3a", 0, 0, 0], ["Ca", "3a", 0, 0, 0.1688], ["Rh", "3a", 0, 0, 0.4173], ["P", "3a", 0, 0, 0.7515]], "relaxed_in": "r²SCAN+rVV10", "starting_structure": "a calculated one from the Alexandria database"}, "ground_state": {"method": "r²SCAN+rVV10", "program": "dft", "energy_above_hull_meV_per_atom": 124, "magnetic_order": "none"}, "notes_on_the_results": {"notes": ["At Rh and P, a coarser mesh of k-points may change the gradient by up to a quarter, or by 0.04 × 10²¹ V/m² where it is small."]}, "run_times": {"this_property": ["r²SCAN+rVV10 single point with electric field gradients, 2 runs (4 atoms): 16 s (4,000 k-points) and 38 s (10,800 k-points) on 16 vCPUs (Intel Xeon)."]}}